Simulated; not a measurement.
{"material": "amorphous Ge₀.₉Tb₀.₁O₁.₉₅ on GaN", "family": "amorphous insulators on GaN and silicon carbide", "design": {"channel": "GaN", "host": "Ge", "guest": "Tb", "share": 0.1, "nitrogen": 0}, "what": "one cell of amorphous Ge₀.₉Tb₀.₁O₁.₉₅", "formula": "Tb4Ge34O74", "method": "Quenched from the melt with the learned potential PET-MAD, which also gave the vibrations, and relaxed with its cell in r²SCAN (our DFT code). The gap with vibrations is from one snapshot, so its difference from the gap at rest is noisy. A gap is at Γ. It passes over one filled level for every 20 anions, and up to as many empty ones that are spread over fewer than ten atoms. The optical permittivity is from r²SCAN in VASP.", "check_against_measurements": {"summary": "Barriers for holes were compared with 18 photoemission values from three groups, mostly of simple oxides on GaN. A change of insulator within one group's values was 0.63 eV off, against 1.03 eV for predicting no change, but among the metal oxides alone it was hardly better than predicting no change. Barriers for electrons failed the same check (1.6 eV off, no better than no change), and oxynitrides, the interface's own dipole and the other properties are unchecked.", "properties": {"barrier for holes": {"bar": "missed, with an error in a change of 0.63 eV, where 0.5 was allowed and predicting no change gives 1.03", "least_change_taken_as_resolved": "0.65 eV"}}, "failed": {"barrier for electrons": "an error in a change of 1.63 eV, against a bar of 0.50 and 1.60 for predicting no change"}}, "known_limit": "Against 12 measured cases on GaN and SiC, ten of this method's conduction edges were within about 0.8 eV, as often high as low. MgO's was about 3 eV too low, and that of an oxide of Al and Ti 1.5 eV too high. So a change in the barrier for electrons between insulators was no better than predicting none. Where our DFT code holds a lanthanide's 4f shell in the core, it uses pslibrary's PAW files with an added f projector. That projector was set by agreement with VASP, so a repeat in VASP isn't wholly independent.", "caveats": ["The learned potential treated Tb as Y. DFT has Tb with its 4f shell in the core, so the edges leave out any 4f levels.", "By our own rule, a cell is partly crystallised if its cations' strongest Bragg peak is over half a perfect crystal's. Glassy ones have 0.15 to 0.4 of it, and some lie between.", "The hybrid's gaps of these glasses can miss those of real films by about 2 eV either way. Silica's is 9.9 eV against a measured 8.9 (Afanas'ev and Stesmans, 2000), and MgO's barriers on GaN are 2.3 eV for holes and 0.1 for electrons, against a measured 1.2 and 2.8 (Supardan and colleagues, 2019)."], "quench_ps": 14.4, "partly_crystallised": false, "density_g_cm3": 4.161, "optical_permittivity_zz": 2.8, "gap_ev": {"r2scan": 3.615, "hse06": 4.761, "dielectric_dependent_pbe0": 6.602, "dielectric_dependent_pbe0_with_vibrations": 6.353}, "cations": {"Ge": {"anions_around": 4.294, "median_bond_angstrom": 1.765}, "Tb": {"anions_around": 6.25, "median_bond_angstrom": 2.332}}, "largest_force_left_ev_angstrom": 0.03, "structure_from_learned_potential": {"lattice_angstrom": [[11.972, 0.0, 0.0], [0.0, 11.972, 0.0], [0.0, 0.0, 11.972]], "sites_fractional": [["O", 0.6118, 0.3736, 0.9515], ["O", 0.7962, 0.3939, 0.3882], ["O", 0.3298, 0.6079, 0.6636], ["O", 0.2538, 0.245, 0.8406], ["Ge", 0.5815, 0.8857, 0.1161], ["Ge", 0.8852, 0.9671, 0.628], ["Ge", 0.6797, 0.01, 0.9484], ["Ge", 0.1702, 0.9727, 0.2882], ["O", 0.9049, 0.5715, 0.989], ["O", 0.5103, 0.3171, 0.3831], ["O", 0.193, 0.1192, 0.3123], ["Ge", 0.0096, 0.0249, 0.833], ["O", 0.7131, 0.1466, 0.9084], ["O", 0.9835, 0.8797, 0.8073], ["O", 0.8968, 0.748, 0.1892], ["Tb", 0.3501, 0.2187, 0.4046], ["Ge", 0.4993, 0.4171, 0.0371], ["O", 0.414, 0.8732, 0.5644], ["O", 0.2503, 0.9256, 0.4009], ["Ge", 0.6568, 0.3302, 0.4301], ["O", 0.0226, 0.2, 0.8819], ["Ge", 0.1212, 0.3005, 0.8347], ["O", 0.7354, 0.9174, 0.8513], ["Ge", 0.4943, 0.7721, 0.5005], ["O", 0.3963, 0.7248, 0.4021], ["O", 0.8484, 0.4273, 0.8556], ["Ge", 0.1285, 0.4338, 0.3461], ["O", 0.6379, 0.4371, 0.535], ["O", 0.2435, 0.3262, 0.2924], ["O", 0.1047, 0.5707, 0.6733], ["O", 0.9215, 0.3189, 0.0579], ["O", 0.9636, 0.0325, 0.9744], ["O", 0.8339, 0.6808, 0.7879], ["Ge", 0.9587, 0.6928, 0.0723], ["O", 0.004, 0.5167, 0.3636], ["O", 0.7818, 0.0177, 0.5355], ["O", 0.2693, 0.708, 0.1082], ["O", 0.7184, 0.9538, 0.0839], ["O", 0.0866, 0.4188, 0.9156], ["Ge", 0.3626, 0.2248, 0.932], ["Ge", 0.1499, 0.233, 0.2268], ["Ge", 0.6504, 0.0788, 0.5284], ["O", 0.5391, 0.9917, 0.988], ["O", 0.8143, 0.9308, 0.3249], ["O", 0.1656, 0.7547, 0.2978], ["O", 0.4932, 0.4634, 0.7225], ["O", 0.602, 0.0208, 0.4], ["O", 0.5691, 0.0336, 0.6413], ["Ge", 0.2084, 0.8339, 0.0628], ["O", 0.3747, 0.3463, 0.0113], ["Ge", 0.4239, 0.0085, 0.6259], ["Ge", 0.1753, 0.642, 0.2013], ["O", 0.0414, 0.3232, 0.2766], ["O", 0.199, 0.7876, 0.7491], ["O", 0.9246, 0.0728, 0.7206], ["O", 0.5424, 0.6697, 0.5981], ["O", 0.6843, 0.601, 0.9569], ["Ge", 0.8523, 0.822, 0.8398], ["Ge", 0.2568, 0.7788, 0.4101], ["O", 0.2196, 0.5329, 0.2848], ["Tb", 0.8634, 0.2605, 0.2584], ["Ge", 0.9489, 0.4305, 0.9646], ["O", 0.3677, 0.976, 0.7563], ["Ge", 0.2474, 0.9125, 0.8094], ["O", 0.0238, 0.9598, 0.289], ["O", 0.9102, 0.1477, 0.3857], ["O", 0.9809, 0.9462, 0.517], ["Ge", 0.462, 0.0871, 0.109], ["O", 0.5021, 0.6917, 0.821], ["O", 0.9088, 0.1234, 0.1492], ["O", 0.0638, 0.814, 0.0516], ["Ge", 0.0841, 0.4404, 0.6058], ["Ge", 0.4647, 0.6055, 0.7102], ["O", 0.8671, 0.788, 0.9837], ["O", 0.664, 0.2948, 0.7401], ["Ge", 0.5496, 0.6563, 0.9564], ["O", 0.533, 0.4047, 0.1776], ["O", 0.1692, 0.4068, 0.4881], ["O", 0.3693, 0.113, 0.5454], ["Ge", 0.6736, 0.8992, 0.3555], ["Ge", 0.7846, 0.5605, 0.8598], ["Tb", 0.7403, 0.6902, 0.6131], ["Ge", 0.8882, 0.4946, 0.4507], ["Ge", 0.5437, 0.2675, 0.232], ["Ge", 0.6282, 0.42, 0.6786], ["O", 0.5701, 0.1894, 0.1005], ["O", 0.2821, 0.8745, 0.9451], ["O", 0.1822, 0.7261, 0.5215], ["O", 0.9425, 0.4317, 0.5732], ["Ge", 0.9847, 0.1751, 0.0328], ["O", 0.4743, 0.9623, 0.184], ["O", 0.6366, 0.8049, 0.4689], ["Ge", 0.6163, 0.2509, 0.8717], ["O", 0.4615, 0.5537, 0.0077], ["O", 0.1531, 0.0242, 0.8049], ["O", 0.8223, 0.8442, 0.6727], ["O", 0.1247, 0.1982, 0.0886], ["Ge", 0.9244, 0.0069, 0.3952], ["O", 0.4256, 0.1719, 0.2443], ["O", 0.2218, 0.9483, 0.1554], ["O", 0.6281, 0.8222, 0.2436], ["O", 0.7047, 0.5376, 0.7268], ["Tb", 0.9012, 0.9184, 0.1321], ["O", 0.6806, 0.2544, 0.2919], ["O", 0.8244, 0.6171, 0.4846], ["Ge", 0.2029, 0.6777, 0.656], ["O", 0.6709, 0.2202, 0.5261], ["O", 0.3447, 0.1146, 0.0257], ["O", 0.0635, 0.5947, 0.1221], ["O", 0.1106, 0.3278, 0.6932], ["O", 0.4814, 0.199, 0.8501], ["O", 0.539, 0.7705, 0.0405]]}, "structure_after_r2scan": {"lattice_angstrom": [[12.025, -0.164, 0.027], [-0.164, 11.905, -0.06], [0.027, -0.06, 11.958]], "sites_fractional": [["O", 0.6097, 0.373, 0.9434], ["O", 0.7967, 0.398, 0.3907], ["O", 0.3236, 0.6273, 0.7244], ["O", 0.2536, 0.2526, 0.8394], ["Ge", 0.5804, 0.8865, 0.1173], ["Ge", 0.8829, 0.9688, 0.6279], ["Ge", 0.6771, 0.0089, 0.9459], ["Ge", 0.1715, 0.9656, 0.286], ["O", 0.9051, 0.5714, 0.9858], ["O", 0.5127, 0.3194, 0.3776], ["O", 0.1968, 0.1137, 0.3093], ["Ge", 0.0091, 0.026, 0.8363], ["O", 0.7082, 0.1457, 0.901], ["O", 0.9842, 0.8789, 0.8146], ["O", 0.8873, 0.7457, 0.1925], ["Tb", 0.3568, 0.2126, 0.4023], ["Ge", 0.5001, 0.4173, 0.0311], ["O", 0.4166, 0.8686, 0.5707], ["O", 0.2485, 0.9225, 0.4022], ["Ge", 0.6568, 0.3339, 0.4269], ["O", 0.0238, 0.2025, 0.8857], ["Ge", 0.1216, 0.3053, 0.8372], ["O", 0.7358, 0.9153, 0.8518], ["Ge", 0.4956, 0.7735, 0.4973], ["O", 0.4084, 0.74, 0.3845], ["O", 0.8486, 0.4229, 0.8559], ["Ge", 0.1305, 0.434, 0.3519], ["O", 0.6346, 0.4395, 0.5341], ["O", 0.2459, 0.3241, 0.3035], ["O", 0.1047, 0.5777, 0.6755], ["O", 0.9237, 0.3199, 0.0604], ["O", 0.9614, 0.0343, 0.9771], ["O", 0.8318, 0.6792, 0.7889], ["Ge", 0.9507, 0.6914, 0.0763], ["O", 0.007, 0.5166, 0.368], ["O", 0.7801, 0.0211, 0.5404], ["O", 0.2602, 0.7014, 0.1022], ["O", 0.7158, 0.9596, 0.0833], ["O", 0.0874, 0.4239, 0.9187], ["Ge", 0.3586, 0.221, 0.9306], ["Ge", 0.1533, 0.2316, 0.2317], ["Ge", 0.6509, 0.0814, 0.5318], ["O", 0.5372, 0.9863, 0.9854], ["O", 0.8154, 0.9336, 0.3257], ["O", 0.1666, 0.7513, 0.2993], ["O", 0.4859, 0.4653, 0.7164], ["O", 0.6025, 0.0199, 0.4037], ["O", 0.5703, 0.0364, 0.6458], ["Ge", 0.2025, 0.8275, 0.0578], ["O", 0.3757, 0.3405, 0.0149], ["Ge", 0.426, 0.0072, 0.629], ["Ge", 0.1685, 0.6379, 0.2004], ["O", 0.0461, 0.3216, 0.2804], ["O", 0.185, 0.8154, 0.7101], ["O", 0.9276, 0.0719, 0.7233], ["O", 0.5307, 0.6647, 0.5917], ["O", 0.69, 0.5952, 0.9642], ["Ge", 0.8513, 0.8208, 0.8426], ["Ge", 0.2662, 0.7758, 0.4046], ["O", 0.2183, 0.5293, 0.2786], ["Tb", 0.8655, 0.2642, 0.2601], ["Ge", 0.9488, 0.4303, 0.9647], ["O", 0.3649, 0.9818, 0.7589], ["Ge", 0.2406, 0.917, 0.8036], ["O", 0.025, 0.9573, 0.2881], ["O", 0.9144, 0.1501, 0.3867], ["O", 0.9788, 0.9495, 0.5169], ["Ge", 0.4601, 0.085, 0.104], ["O", 0.5359, 0.6927, 0.8145], ["O", 0.9118, 0.1243, 0.1535], ["O", 0.0575, 0.8109, 0.0555], ["Ge", 0.081, 0.4452, 0.6098], ["Ge", 0.464, 0.6096, 0.7154], ["O", 0.8612, 0.7875, 0.9867], ["O", 0.6524, 0.291, 0.7329], ["Ge", 0.56, 0.6551, 0.9549], ["O", 0.5381, 0.4076, 0.1707], ["O", 0.1683, 0.4148, 0.4943], ["O", 0.3764, 0.1089, 0.5443], ["Ge", 0.6753, 0.9008, 0.3583], ["Ge", 0.7853, 0.5561, 0.861], ["Tb", 0.7346, 0.6881, 0.6162], ["Ge", 0.8901, 0.4992, 0.4548], ["Ge", 0.5463, 0.2701, 0.2248], ["Ge", 0.6202, 0.4189, 0.677], ["O", 0.5693, 0.1893, 0.0932], ["O", 0.2688, 0.8562, 0.9318], ["O", 0.2239, 0.6909, 0.5142], ["O", 0.9401, 0.4357, 0.5774], ["Ge", 0.9871, 0.1769, 0.0366], ["O", 0.4722, 0.9619, 0.1821], ["O", 0.6394, 0.805, 0.4712], ["Ge", 0.6108, 0.247, 0.8668], ["O", 0.4629, 0.5515, 0.9925], ["O", 0.1531, 0.0309, 0.8146], ["O", 0.8239, 0.8429, 0.6736], ["O", 0.127, 0.2002, 0.092], ["Ge", 0.9288, 0.0092, 0.394], ["O", 0.4269, 0.172, 0.2374], ["O", 0.2239, 0.9416, 0.1524], ["O", 0.6284, 0.8262, 0.2441], ["O", 0.7035, 0.5321, 0.7297], ["Tb", 0.896, 0.919, 0.133], ["O", 0.681, 0.2584, 0.2863], ["O", 0.8283, 0.6221, 0.4884], ["Ge", 0.2083, 0.6819, 0.6581], ["O", 0.673, 0.223, 0.5204], ["O", 0.3419, 0.1073, 0.0212], ["O", 0.0507, 0.5923, 0.1295], ["O", 0.1056, 0.3329, 0.6969], ["O", 0.4751, 0.1947, 0.8466], ["O", 0.5427, 0.7651, 0.0447]]}, "run_times": ["r²SCAN and HSE06 on the channel's crystal in our DFT code (4 atoms): 11 s on 16 vCPUs (Intel Xeon).", "melt, quench and vibrations of the glass with PET-MAD, 6 runs (112 atoms): 1,590 to 2,418 s each on 4 vCPUs (AMD EPYC, Intel Xeon).", "r²SCAN relaxation of the glass in our DFT code, 6 runs (112 atoms): 194 to 438 s each on 16 vCPUs (AMD EPYC, Intel Xeon).", "levels of the glass in our DFT code, once with HSE06 and twice with dielectric-dependent PBE0, 6 runs (112 atoms): 429 to 1,255 s each on 16 vCPUs (AMD EPYC, Intel Xeon).", "melt and quench of the insulator on the channel with PET-MAD, 10 runs (295 atoms): 761 to 1,491 s each on 16 vCPUs (AMD EPYC, Intel Xeon).", "r²SCAN relaxation of the stack in our DFT code, 10 runs (385 atoms): 508 to 1,031 s each on 16 vCPUs (AMD EPYC, Intel Xeon)."]}